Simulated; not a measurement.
{"formula": "Sr4Pt3Ag", "space_group": "Pmm2", "property": "relaxed structure and formation energy", "method": {"name": "r²SCAN", "program": "our DFT code", "known_error": "On alloys and other crystals with few anions or none in our tests, it missed measured formation enthalpies by 0.05 eV per atom and volumes by 1.5% on average. Its competing phases and elements may have used one too. Put on one zero, their energies agreed within 0.13 meV per atom in nine of ten, but about one magnetic run in fifty ended in another state."}, "notes": ["A learned potential took the relaxation's first steps, and DFT finished it. No distortion of lower symmetry was looked for, except any that an order of spins or orbitals brings, so the crystal may be unstable against one.", "The values with spin–orbit coupling rest on a further run, with no atom moved. All the others leave it out. In our tests on six compounds, our DFT code and VASP differed by 0.01 eV per atom on average in the coupling's effect on the formation energy.", "The hull is built from a list of measured and predicted phases of these elements, in the same method. Most of those were relaxed by a learned potential and then loosely by DFT, which in a few left the potential's cell as it was.", "In our tests the cohesive energies of 22 transition metals missed by 0.4 eV per atom on average, and a compound carries its elements' errors in proportion.", "The states at the Fermi level are averaged over about 0.1 eV.", "A label such as Sr1 counts that element's sites, in the structure's order.", "The formation energy is relative to fcc Sr (ferromagnetic in r²SCAN, unlike the real metal; the moments lower it by about 8 meV per atom), fcc Pt and fcc Ag.", "Our list of phases has no other structure of this formula, so none was compared."], "structure": {"cell": {"a": 4.248, "b": 4.559, "c": 11.3}, "sites": [["Sr", "1a", 0, 0, 0], ["Sr", "1b", 0, 0.5, 0.2947], ["Sr", "1c", 0.5, 0, 0.5064], ["Sr", "1d", 0.5, 0.5, 0.7718], ["Pt", "1a", 0, 0, 0.719], ["Pt", "1b", 0, 0.5, 0.5691], ["Pt", "1c", 0.5, 0, 0.2165], ["Ag", "1d", 0.5, 0.5, 0.0757]], "relaxed_in": "r²SCAN", "before_relaxation": {"source": "a calculated one from the Alexandria database", "space_group": "Pmm2", "cell": {"a": 4.256, "b": 4.612, "c": 11.358}, "sites": [["Sr", "1a", 0, 0, 0], ["Sr", "1b", 0, 0.5, 0.2939], ["Sr", "1c", 0.5, 0, 0.5058], ["Sr", "1d", 0.5, 0.5, 0.7717], ["Pt", "1a", 0, 0, 0.7189], ["Pt", "1b", 0, 0.5, 0.5686], ["Pt", "1c", 0.5, 0, 0.217], ["Ag", "1d", 0.5, 0.5, 0.0737]]}}, "values": {"formation_energy_eV_per_atom": -0.748, "energy_above_hull_meV_per_atom": 13, "cohesive_energy_eV_per_atom": 4.13, "band_gap_eV": 0.0, "states_at_fermi_level_per_eV_per_atom": 0.27, "unenhanced_sommerfeld_coefficient_mJ_per_K2_per_mol_of_atoms": 0.65, "density_g_per_cm3": 7.92, "volume_Å3_per_atom": 27.36, "magnetic_order": "none", "formation_energy_with_spin_orbit_eV_per_atom": -0.7, "band_gap_with_spin_orbit_eV": 0.0, "states_at_fermi_level_with_spin_orbit_per_eV_per_atom": 0.29, "dimensions_of_bonding": 3, "is_polar": true, "nearest_neighbours_Å": {"Pt–Ag": 2.78, "Pt–Pt": 2.84, "Sr–Pt": 3.1}, "neighbours": {"Sr1": "3 Pt (1 at 3.18 and 2 at 3.24 Å), 4 Ag at 3.23 Å and 6 Sr at 4.04 Å", "Sr2": "5 Pt (1 at 3.10 and 4 at 3.24 Å), 2 Ag at 3.26 Å and 6 Sr (4 at 3.93 and 2 at 4.04 Å)", "Sr3": "7 Pt (4 at 3.20, 2 at 3.21 and 1 at 3.27 Å) and 6 Sr (2 at 3.77 and 4 at 3.93 Å)", "Sr4": "6 Pt (2 at 3.12 and 4 at 3.17 Å), 1 Ag at 3.43 Å and 6 Sr (2 at 3.77 and 4 at 4.04 Å)", "Pt1 and Pt2": "2 Pt at 2.84 Å and 7 Sr at 3.10 to 3.21 Å", "Pt3": "2 Ag at 2.78 Å (110° apart) and 7 Sr (6 at 3.24 and 1 at 3.27 Å)", "Ag": "2 Pt at 2.78 Å (110° apart) and 7 Sr (4 at 3.23, 2 at 3.26 and 1 at 3.43 Å)"}, "lowest_mixture_of_other_formulas": [{"formula": "SrPt", "space_group": "P6_3/mmc", "share_of_atoms": 0.5, "formation_energy_eV_per_atom": -0.902, "structure_is_by_analogy": true}, {"formula": "Sr2PtAg", "space_group": "P2_1/m", "share_of_atoms": 0.5, "formation_energy_eV_per_atom": -0.621, "structure_is_from": "OQMD"}], "energy_above_that_mixture_meV_per_atom": 13}, "notes_on_the_results": {"notes": ["The relaxed crystal is itself among the listed phases, one from Alexandria.", "No lower state came from starting with parallel spins."]}, "run_times": {"relaxation_and_ground_state": ["The learned potential PET-MAD, first guess at the structure, which DFT may not use (8 atoms): 27 s on 4 vCPUs (AMD EPYC).", "Our DFT code, r²SCAN single point, 5 runs (8 atoms): from 14 s (168 k-points, light settings) to 36 s (384 k-points) on 4 vCPUs (AMD EPYC), summing to 2.1 min.", "Our DFT code, r²SCAN relaxation, 2 runs (8 atoms): 16 s (192 k-points, 5 steps) and 25 s (384 k-points, 4 steps) on 16 vCPUs (AMD EPYC).", "Our DFT code, r²SCAN single point with band energies (8 atoms, 210 k-points, bands at 186 k-points): 26 s on 16 vCPUs (AMD EPYC).", "Our DFT code, r²SCAN single point with density of states (8 atoms, 96 k-points, 768-point k-mesh for the density of states): 15 s on 16 vCPUs (AMD EPYC).", "Our DFT code, r²SCAN+SOC single point with density of states (8 atoms, 96 k-points, 768-point k-mesh for the density of states): 47 s on 16 vCPUs (AMD EPYC).", "Together these used 44 vCPU-minutes."]}}